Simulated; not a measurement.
{"formula": "Rb2NpI2Br4", "space_group": "C2/m", "property": "band gap", "method": {"name": "HSE06, without phonons or spin–orbit coupling", "program": "dft", "known_error": "We have no test on such magnets, and in our tests on four magnetic dioxides of actinides HSE06 missed the measured gap by 0.3 eV on average."}, "notes": ["Whether the gap is direct is judged in the zone of the magnetic cell, which is twice as large as the crystal's primitive cell and folds its bands.", "Spin–orbit coupling, which is left out, splits a partly filled f shell, and may change this gap markedly.", "The remaining notes are on the crystal's structure and ground state.", "A partly filled 5f shell has several states in r²SCAN, and a calculation can end in one that is up to 0.1 eV per atom above the lowest, with another gap and another ranking of the magnetic orders. An order of the 5f electrons can distort a crystal far more here than it really does: in our tests it strained a cubic one by 3.5%.", "The ground state's moments on neptunium are the spins alone, without the orbital moments that spin–orbit coupling brings. The real moments on neptunium, and their order, may be quite different, or they may vanish.", "r²SCAN puts the filled 5f levels of neptunium too high and the empty ones too low, so the real gap may be much wider than r²SCAN's, as it was by 1.5 to 2 eV in our tests of three dioxides.", "r²SCAN+rVV10 can choose the wrong magnetic order, or give one to a crystal that really has none."], "caution": "The crystal's structure or ground state is in some doubt; see the notes after the results.", "values": {"band_gap_eV": 2.77, "gap_type": "indirect, but nearly direct", "least_direct_gap_eV": 2.8, "band_gap_with_spin_orbit_eV": null}, "structure": {"cell": {"a": 13.772, "b": 7.681, "c": 7.815, "beta": 123.07}, "sites": [["Rb", "4i", 0.2439, 0, 0.7064], ["Np", "2a", 0, 0, 0], ["I", "4i", 0.2574, 0, 0.1905], ["Br", "8j", 0.0325, 0.2493, 0.2802]], "relaxed_in": "r²SCAN+rVV10", "starting_structure": "a calculated one from the Alexandria database"}, "ground_state": {"method": "r²SCAN+rVV10", "program": "dft", "energy_above_hull_meV_per_atom": 23, "band_gap_eV": 1.33, "band_gap_with_spin_orbit_eV": 1.19, "magnetic_order": "antiferromagnetic", "kind_of_order_is_decided_in_this_method": false}, "notes_on_the_results": {"notes": ["HSE06 with spin–orbit coupling isn't set up here for magnets. The change that the coupling makes in r²SCAN+rVV10 would leave a gap of 2.63 eV, but what it does to this partly filled shell there needn't hold in HSE06.", "The remaining notes are on the crystal's structure and ground state.", "The crystal's relaxation began in space group I4/mmm with 9 atoms in the primitive cell, and didn't keep that symmetry.", "The magnetic order is undecided, since the lowest states are too close to rank with confidence.", "The gap depends on the order: in r²SCAN+rVV10 and on the same k-points, another state, with a net moment of 3.0 μB per formula unit, has a gap that is 0.12 eV narrower."]}, "run_times": {"this_property": ["HSE06 single point with band energies, 2 runs (18 atoms, 15 k-points, bands at 6 k-points, spin-polarised): 8.4 to 8.5 min each on 32 vCPUs (Intel Xeon).", "PBEsol+U single point, 2 runs (18 atoms, 4 k-points, spin-polarised): 26 to 46 s each on 4 vCPUs (Intel Xeon).", "PBEsol+U search for the lowest filling of the orbitals (18 atoms, 4 k-points, spin-polarised, light settings): 6.3 min on 4 vCPUs (Intel Xeon).", "Together these used 9.5 vCPU-hours."]}}